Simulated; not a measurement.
{"formula": "Ti3O3N2", "space_group": "Cmc2_1", "property": "effective masses", "method": {"name": "r²SCAN without spin–orbit coupling or phonons, as the bare bands' conductivity masses, averaged over each edge's carriers at 300 K", "program": "The DFT code and BoltzTraP2 26.3.1", "known_error": "In our tests against HSE06 with spin–orbit coupling, r²SCAN's mean masses were 8% off for the electrons of 12 semiconductors and 13% off for the holes of nine, which were mostly too light."}, "notes": ["A carrier's mass is the harmonic mean over directions.", "The distance to the next band is the least at one k-point, among the states within 0.1 eV of the edge.", "Coordinates of k are in the reciprocal axes of the conventional cell.", "The remaining notes are on the crystal's structure and ground state.", "The gap in r²SCAN is typically 20 to 30% too narrow, by our tests."], "structure": {"cell": {"a": 3.74, "b": 9.86, "c": 9.971}, "sites": [["Ti", "4a", 0, 0.1339, 0], ["Ti", "4a", 0, 0.1345, 0.3908], ["Ti", "4a", 0, 0.1946, 0.6954], ["O", "4a", 0, 0.0454, 0.8222], ["O", "4a", 0, 0.246, 0.1805], ["O", "4a", 0, 0.3139, 0.5188], ["N", "4a", 0, 0.0463, 0.5585], ["N", "4a", 0, 0.3029, 0.8645]], "relaxed_in": "r²SCAN", "starting_structure": "a calculated one from the Materials Project"}, "values": {"electron_mass_mₑ": 1.6, "electron_masses_by_direction_mₑ": {"along a": 0.73, "along b": 4.2, "along c": 4.3}, "electron_density_of_states_mass_mₑ": 4.1, "effective_density_of_conduction_states_at_300_K_per_cm3": 2.1e+20, "conduction_bottom_at": "near k = (0, 0.7, 0)", "distance_to_the_next_conduction_band_eV": 0.0, "hole_mass_mₑ": 2.1, "hole_masses_by_direction_mₑ": {"along c": 1.2, "along a": 2.0, "along b": 7.0}, "hole_density_of_states_mass_mₑ": 2.8, "effective_density_of_valence_states_at_300_K_per_cm3": 1.2e+20, "valence_top_at": "Γ", "distance_to_the_next_valence_band_eV": 0.23}, "ground_state": {"method": "r²SCAN", "program": "dft", "energy_above_hull_meV_per_atom": 60, "magnetic_order": "none"}, "notes_on_the_results": {"notes": ["The remaining notes are on the crystal's structure and ground state.", "Another structure of this formula, one from the Materials Project in space group Cm, lies 49 meV per atom below the crystal."]}, "run_times": {"this_property": ["r²SCAN single point with band energies, 3 runs (16 atoms, 48 k-points): from 10 s (bands at 2 k-points) to 24 s (bands at 68 k-points) on 4 vCPUs (AMD EPYC), summing to 52 s.", "r²SCAN single point with band energies, 4 runs (16 atoms, 48 k-points): from 19 s (bands at 320 k-points) to 23 s (bands at 248 k-points) on 16 vCPUs (AMD EPYC), summing to 86 s.", "BoltzTraP2, band interpolation and Boltzmann transport (16 atoms, 7 bands, 575 irreducible k-points): 25 s on 4 vCPUs (AMD EPYC).", "Together these used 28 vCPU-minutes."]}}